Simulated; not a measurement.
{"formula": "CuScO2", "space_group": "R-3m", "property": "quasiparticle band gap", "method": {"name": "G₀W₀ from r²SCAN with the DFT code's correction for the incomplete basis, without phonons or spin–orbit coupling, but for the values that name the coupling", "program": "The DFT code, with the basis correction from", "known_error": "In our tests on 40 compounds of Cu, G₀W₀ from r²SCAN with the basis correction and the self-energy's diagonal alone missed 26 measured band gaps by 0.3 eV on average (by 14% in the median) and by 0.8 at worst, and was too wide in 6 and too narrow in 20. It lay from 0.19 eV below to 0.78 eV above the 14 measured optical gaps, which excitons can lower, and differed from them by 7% in the median. Spin–orbit coupling was included in those tests."}, "notes": ["For the gap with spin–orbit coupling, each band edge is moved as the coupling moves it in r²SCAN.", "Excitons absorb light below this gap: by some tens of meV in a covalent semiconductor, by up to several tenths of an eV in an oxide, and by 1 to 4 eV where molecular ions or separate groups, such as NO₂⁻ or VO₄³⁻, hold them.", "Coordinates of k are in the reciprocal axes of the conventional cell.", "The remaining notes are on the crystal's structure and ground state.", "r²SCAN binds monovalent Cu in oxides too weakly against divalent Cu and the metal, by about 0.1 eV for each Cu atom in our test against measurement. So it makes Cu₂O unstable against CuO and Cu, though the real one is stable."], "caution": "Some of these results are doubtful; see the notes after them.", "values": {"band_gap_eV": 3.84, "gap_type": "indirect", "valence_top_at": "near k = (0.33, 0.33, 0)", "conduction_bottom_at": "zone-boundary point k = (0.5, 0, 0.5)", "least_direct_gap_eV": 3.91, "least_direct_gap_at": "zone-boundary point k = (0.5, 0, 0.5)", "numerical_error_eV": 0.25, "quasiparticle_weight_at_valence_top": 0.68, "quasiparticle_weight_at_conduction_bottom": 0.78, "gap_between_the_same_states_in_r²SCAN_eV": 2.49, "gap_between_the_same_states_with_bare_exchange_eV": 13.5, "band_gap_with_spin_orbit_eV": 3.82, "least_direct_gap_with_spin_orbit_eV": 3.89}, "measured": ["Measured: optical gap 3.88 eV (3-layer polytype, powder, UV-vis absorption spectra)."], "structure": {"cell": {"a": 3.216, "c": 17.031}, "sites": [["Cu", "3a", 0, 0, 0], ["Sc", "3b", 0, 0, 0.5], ["O", "6c", 0, 0, 0.107]], "relaxed_in": "r²SCAN", "starting_structure": "a measured one from the Crystallography Open Database"}, "ground_state": {"method": "r²SCAN", "program": "dft", "energy_above_hull_meV_per_atom": 12, "band_gap_eV": 2.47, "magnetic_order": "none"}, "notes_on_the_results": {"notes": ["In r²SCAN the valence-band top is at the zone-boundary point k = (0.5, 0, 0.5), where G₀W₀'s band is too near its own top to tell which is higher.", "On 256 k-points, with the screening and the empty bands cut off at 100 eV, G₀W₀'s gap is an unconverged 3.41 eV between the final edge states. Extrapolating the mesh, from 108 and 256 points, changes that by 0.00 eV. The DFT code's own correction for the incomplete basis, taken from two further runs on that finer mesh, one without it and one with it and with the program's own choice of bands and screening cutoff, changes it by +0.43 eV. An edge lies between the mesh's points, where the correction is interpolated. The numerical error is about ±0.25 eV, mostly from the basis. The basis's share of that error isn't measured for this crystal, but is taken as 40% of the correction, and at least 0.25 eV.", "The compact d levels of Cu converge very slowly with the basis in GW, so where they form a band edge, the gap rests on the DFT code's correction for that basis, and may be off by a few tenths of an eV.", "Spin–orbit coupling changes r²SCAN's gap by under 0.02 eV.", "As is usual, this G₀W₀ takes only the self-energy's diagonal, and linearises the quasiparticle equation. The weights Z are from the runs without the basis correction.", "The DFT code gives the quasiparticle levels and their correction for the basis, and our own scripts extrapolate them in k-points and interpolate them onto a denser mesh of k-points."]}, "run_times": {"this_property": ["G₀W₀@r²SCAN quasiparticle energies with their ground state, 3 runs (4 atoms, 136 bands, 100 eV screening cutoff): from 7 s (50 k-points) to 25 s (256 k-points) on 4 vCPUs (AMD EPYC), summing to 42 s.", "r²SCAN single point with band energies, 2 runs (4 atoms, 196 k-points): 4 s (bands at 24 k-points) and 4 s (bands at 29 k-points) on 4 vCPUs (AMD EPYC).", "G₀W₀@r²SCAN quasiparticle energies without the basis correction, with their ground state (4 atoms, 256 k-points, 136 bands, 100 eV screening cutoff): 1.7 min on 4 vCPUs (Intel Xeon).", "G₀W₀@r²SCAN quasiparticle energies with the basis correction, with their ground state (4 atoms, 256 k-points, 113 bands, 100 eV screening cutoff): 1.9 min on 4 vCPUs (Intel Xeon).", "r²SCAN+SOC single point with band energies (4 atoms, 196 k-points, with a search for the band edges over many further k-points): 11 s on 4 vCPUs (AMD EPYC).", "Together these used 19 vCPU-minutes."]}}